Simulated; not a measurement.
{"formula": "Mg4Co7As6", "space_group": "Im-3m", "property": "Bader charges", "method": {"name": "r²SCAN, with Bader's analysis of the density", "program": "our DFT code", "known_error": "In our tests on over 100 crystals, our DFT code's and VASP's mean charges of an element differed by 0.01 e in the median, and by about 0.3 e at most, in perchlorates, where our DFT code's match a calculation with all the electrons."}, "notes": ["Sites are numbered by element in the order of the structure's list, and are given only where an element's atoms differ by 0.05 e or more.", "A Bader charge is not an oxidation state: in a salt it's usually smaller, and in an alloy it also counts how the atoms share the space.", "Our own script averages the atoms' charges, and gives any maximum of the density on a bond between two like atoms of a non-metal or metalloid to those atoms.", "Electrons between the atoms, as in an electride, count as an atom's unless the density has a maximum there.", "The remaining notes are on the crystal's structure and ground state.", "r²SCAN puts the magnetic metals Cr, Fe and Co too low in energy beside many of their compounds, so one that has been made can seem unstable, most of all where that element is among its competing phases.", "r²SCAN can give a metal moments that are too large, or that the real one lacks, and can choose the wrong order."], "caution": "The crystal's structure or ground state is in some doubt; see the notes after the results.", "structure": {"cell": {"a": 7.727}, "sites": [["Mg", "8c", 0.25, 0.25, 0.25], ["Co", "2a", 0, 0, 0], ["Co", "12d", 0.25, 0, 0.5], ["As", "12e", 0.3154, 0, 0]], "relaxed_in": "r²SCAN", "starting_structure": "a guess, made by putting other elements into another crystal's structure, and relaxing or resizing it with learned potentials"}, "values": {"mean_charges_e": {"Mg": 1.64, "Co": -0.22, "As": -0.84}, "charges_of_unlike_sites_e": {"Co1": 0.15, "Co2": -0.28}, "mean_basin_volumes_Å3": {"Mg": 5.3, "Co": 13.3, "As": 19.4}}, "ground_state": {"method": "r²SCAN", "program": "our DFT code", "energy_above_hull_meV_per_atom": 78, "magnetic_order": "ferrimagnetic", "kind_of_order_is_decided_in_this_method": false}, "notes_on_the_results": {"notes": ["The remaining notes are on the crystal's structure and ground state.", "The magnetic order is undecided, since the lowest states are too close to rank with confidence.", "A non-collinear magnetic order, of which none was calculated, is likely to be lower.", "In its magnetic order, a distortion strains the crystal by up to 0.3%, which is averaged out in the structure that is given."]}, "run_times": {"this_property": ["Our DFT code, r²SCAN single point with Bader charges (17 atoms, 8×8×8 k-mesh, spin-polarised): 89 s on 16 vCPUs (AMD EPYC)."]}}